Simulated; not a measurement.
{"formula": "V4AlSn", "space_group": "P4/mmm", "property": "orbital make-up of the electronic states", "method": {"name": "r²SCAN, with Löwdin's projections of the states", "program": "our DFT code", "known_error": "In our tests on 61 crystals, our DFT code and VASP agreed within 0.05 eV on a centre and 1 point on a share nine times in ten, but another choice of orbitals often changes a share by 10 to 60% of itself, and typically moves a centre by 0.1 eV, or by 0.3 for an early metal's d and 0.7 for a metal's p."}, "notes": ["Our DFT code projects the states on free atoms' orbitals, made orthogonal by Löwdin's method, and our own script averages over energy, so counts and shares are approximate.", "A shell's centre is the mean energy of the middle 80% of its filled states, over all its element's atoms, and its marks are the means around their 10% and 90% points. Its count includes its share of the bonds, so a formally empty shell has one too.", "Energies are from the Fermi level, and states are counted down to −17 eV. A shell may have gaps between its marks, so its centre is a mean and needn't be a level. Weight in a distant band can pull a mark far out, and the centre too.", "Densities of states are of both spins, and are converged to about 5%, except beside narrow peaks and in dips. Those at the Fermi level are averaged over about 0.1 eV, so beside a steep edge they take in its tail.", "The rest of the states lies in shells that aren't named, such as most elements' outer s, or in no orbital, as between the atoms. Most metals' empty p shells aren't projected on, so their neighbours' counts and shares take in part of that weight.", "These states are calculated without spin–orbit coupling, which would split Sn 5p.", "The remaining notes are on the crystal's structure and ground state.", "r²SCAN can give a metal moments that are too large, or that the real one lacks, and can choose the wrong order."], "caution": "The crystal's structure or ground state is in some doubt; see the notes after the results.", "values": {"filled_shells": {"V 3d": {"electrons_per_atom": 4.0, "centre_eV": -1.25, "lower_mark_eV": -3.2, "upper_mark_eV": -0.3}, "Al 3p": {"electrons_per_atom": 2.5, "centre_eV": -2.63, "lower_mark_eV": -5.6, "upper_mark_eV": -0.8}, "Sn 5s": {"electrons_per_atom": 1.4, "centre_eV": -8.23, "lower_mark_eV": -10.3, "upper_mark_eV": -4.0}, "Sn 5p": {"electrons_per_atom": 3.0, "centre_eV": -3.52, "lower_mark_eV": -6.8, "upper_mark_eV": -1.1}}, "states_at_the_fermi_level_per_eV_per_atom": 0.93, "mean_states_per_eV_per_atom_in_ranges_from_the_fermi_level": {"−1.5 to 0 eV": 1.41, "−0.3 to 0 eV": 1.1, "0 to 0.3 eV": 0.56, "0 to 1.5 eV": 0.53}, "shares_at_the_fermi_level_percent": {"V 3d": 89, "Al 3p": 2, "Sn 5p": 2, "Sn 5s": 1, "the rest": 6}, "states_at_the_fermi_level_per_eV_per_atom_of_its_element": {"V 3d": 1.25, "Al 3p": 0.1, "Sn 5s": 0.055, "Sn 5p": 0.085}}, "structure": {"cell": {"a": 3.242, "c": 8.763}, "sites": [["V", "2g", 0, 0, 0.3109], ["V", "2h", 0.5, 0.5, 0.1705], ["Al", "1a", 0, 0, 0], ["Sn", "1d", 0.5, 0.5, 0.5]], "relaxed_in": "r²SCAN", "starting_structure": "a calculated one from the Open Quantum Materials Database"}, "ground_state": {"method": "r²SCAN", "program": "our DFT code", "energy_above_hull_meV_per_atom": 54, "magnetic_order": "antiferromagnetic"}, "notes_on_the_results": {"notes": ["Within 1.5 eV of the Fermi level the density of states, per eV and atom and averaged over about 0.1 eV, is highest (1.95) at −0.80 eV. It stays above half of that from −1.53 to −0.03 eV, which reaches beyond those 1.5 eV. Within 1.5 eV of the Fermi level it is lowest (0.005) at +0.45 eV.", "The remaining notes are on the crystal's structure and ground state.", "Another structure of this formula, one from Alexandria in space group Cmmm, lies 16 meV per atom below the crystal."]}, "run_times": {"this_property": ["Our DFT code, r²SCAN single point with density of states (6 atoms, 484 k-points, 3,200-point k-mesh for the density of states, spin-polarised): 38 s on 16 vCPUs (AMD EPYC)."]}}